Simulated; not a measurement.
{"formula": "TaVNiIr", "space_group": "Pmmm", "property": "optical response and colour of a metal", "method": {"name": "r²SCAN", "program": "dft", "known_error": "In our tests on 21 metals, its reflectance near 633 nm missed the measured one by 4 percentage points in the median, but by 19 to 28 in copper, TiN and AuAl₂, and in an earlier test by 38 in VN."}, "notes": ["The spectrum is that of independent particles, without local fields or spin–orbit coupling. The free electrons' damping isn't calculated, but taken as 0.1 eV. The transitions between bands are smeared by 0.1 eV, and their lifetimes, which would smooth peaks and dips, are left out.", "A reflectance is a flat surface's at normal incidence, and the colour is that of its mirror reflection in daylight. They and ε are means over polarisations. The film is free-standing and has that mean ε, and the sunlight is AM1.5G. The sphere is far smaller than the wavelength, and a value for a range is a mean over photon energy.", "These are the figures of the magnetic order that is given, and can change much with that order. The plasma energy and colour can be far off if the moments are false.", "The lowest plasmon is taken as the first energy at which ε₁ rises through zero with an ε₂ under 2, or under 5 if that zero is sharp. The strongest peak of energy loss can lie far higher. Over 8 eV ε₁ often grazes zero, so the plasmon can be many eV wide, and another zero could have counted. Its energy hasn't been tested against measurement.", "The remaining notes are on the crystal's structure and ground state.", "r²SCAN can give a metal moments that are too large, or that the real one lacks, and can choose the wrong order."], "values": {"unscreened_plasma_energy_of_free_electrons_eV": 4.79, "least_unscreened_plasma_energy_over_polarisations_eV": 4.51, "polarisation_of_plasmon_and_onset": "along b", "lowest_plasmon_eV": 15.74, "interband_onset_eV": null, "reflectance_percent": {"450 nm": 55, "550 nm": 60, "633 nm": 60, "650 nm": 60}, "permittivity_at_633_nm": {"ε1": 1.3, "ε2": 31}, "interband_ε2": {"0.5 eV": 66, "0.75 eV": 60, "1 eV": 46, "1.25 eV": 38, "1.5 eV": 35, "2 eV": 31, "3 eV": 21, "5 eV": 14}, "colour_CIELAB": {"L*": 82, "a*": 0, "b*": 4, "C*": 4}, "sunlight_absorbed_by_an_opaque_piece_percent": 37, "daylight_through_a_10_nm_film_percent": 15, "width_of_hyperbolic_range_eV": 0.0, "absorption_of_a_small_sphere_in_water_um2_per_um3": {"400 to 700 nm": 11, "700 to 1350 nm": 3.9}, "mean_interband_ε2_from_800_to_2500_nm": 48}, "structure": {"cell": {"a": 3.804, "b": 3.792, "c": 3.853}, "sites": [["Ta", "1a", 0, 0, 0], ["V", "1d", 0.5, 0, 0.5], ["Ni", "1f", 0.5, 0.5, 0], ["Ir", "1g", 0, 0.5, 0.5]], "relaxed_in": "r²SCAN", "starting_structure": "a calculated one from the Alexandria database"}, "ground_state": {"method": "r²SCAN", "program": "dft", "energy_above_hull_meV_per_atom": 98, "magnetic_order": "antiferromagnetic"}, "notes_on_the_results": {"notes": ["The free electrons' plasma energy is 4.79 eV (4.7 along a, 5.2 along b and 4.5 along c). The plasmon is given for light polarised along b, where the crystal conducts best. That polarisation's ε₁ first rises through zero at 1.27 eV, but with an ε₂ of 26 that is too damped to count as a plasmon. The lowest zero that is sharp, or has little loss, is the plasmon at 15.74 eV.", "For light polarised along b, the ε₂ of the transitions between bands is already over 1 at 0.3 eV, the lowest energy that is looked at, so no onset is given. A clear window, in which it stays under 1 just above the plasmon, is looked for only where the plasmon lies under 5 eV.", "At 633 nm, by axis, ε is −2.4 + 30i along a, 2.1 + 27i along b and 4.1 + 36i along c. Depending on the polarisation, it reflects 61% along a, 57% along b and 61% along c, a contrast of 4 points.", "The absorption of a small sphere of it in water has no strong, clear peak between 0.5 and 5 eV, but rises to 37 μm² per μm³ by 5 eV. The sphere's plasmon needs ε₁ near −3.5 and a small ε₂.", "From 1.07 eV to 3.91 eV, ε₁ is negative for one polarisation and positive for another. But to count as hyperbolic it has to be larger in size than ε₂ in both, and no such range is 0.05 eV wide. Within that stretch it comes nearest at 2.68 eV, where ε is −1.0 + 22i along a, 4.7 + 19i along b and −5.0 + 24i along c."]}, "run_times": {"this_property": ["r²SCAN single point with independent-particle optics (8 atoms, 2,560 k-points, 640-point k-mesh for the optics, 138 bands, k·p interpolation between the k-points, spin-polarised): 3.3 min on 16 vCPUs (Intel Xeon)."]}}